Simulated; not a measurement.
{"material": "amorphous Ti₄₂Al₂₉Hf₂₉ oxide", "family": "amorphous high-κ oxides", "design": {"base": "Ti", "second": "Al", "second_percent": 29, "third": "Hf", "third_percent": 29, "fourth": null, "fourth_percent": 0, "nitrogen": 0}, "nominal_atomic_percent": {"Al": 10.16, "Hf": 10.16, "O": 64.97, "Ti": 14.71}, "method": "One cell of this glass, which learned potentials quenched from the melt and DFT then relaxed. One cell's values scatter about the glass's. Springs kept the hot anions from pairing. So fast a quench leaves more disorder than a real glass has, and the composition may really crystallise or unmix. VASP then calculated the cells in r²SCAN+rVV10 at one k-point, without spin. A cell counts as relaxed if no force is over 0.15 eV/Å. A learned potential proposes how the ions follow a strain or a field, and directions in which it slides are pinned. That can leave one cell's modulus a fifth too high. The moduli are Voigt's averages, an upper bound. Neighbours are counted within 1.32 times the cation's usual distance to its three nearest anions, and their means are over the cations. The mean bond length averages each kind of bond's median. The formation energy is from the elements' crystals and molecules, whose runs had their own cutoff and k-meshes, with no correction. The electrons' responses are plain r²SCAN's. The spectrum is of independent electrons on a finer mesh, with the empty bands raised by HSE06's shift. Tauc's line is fitted where α is 30,000 to 200,000 per cm, and no gap is given where it ends well below the cells' lowest transitions. The index is at 633 nm, from ε∞ in a finite field, with that spectrum's dispersion.", "check_against_measurements": {"summary": "Against measurements on dense films and bulk glasses of oxides and oxynitrides, this method's mean error, and its root-mean-square error in a change, were: density 1% low and 5% (45 cases); Young's modulus 18% low and 21% (29 cases); index 1% high and 3% (34 cases); dielectric constant κ 3% low and 37% (76 cases); Tauc gap 13% low and 23% (31 cases, and 1 with no value). Over amorphous materials of all sorts, they were 1% high and 2% for 50 bond lengths, and 1% high and 13% for 53 coordination numbers. No formation energy or thermal conductivity was compared.", "properties": {"density": {"bar": "met", "least_change_taken_as_resolved": "12%"}, "Young's modulus": {"bar": "missed, with an error in a change of 21% (23% among films), against a bar of 11% and 64% for predicting no change", "least_change_taken_as_resolved": "26%"}, "refractive index": {"bar": "missed, with an error in a change of 4.1% among films, against a bar of 3.5% and 19% for predicting no change", "least_change_taken_as_resolved": "7%"}, "dielectric constant κ": {"bar": "missed, with an error in a change of 37% (45% among films), against a bar of 15% and 90% for predicting no change", "least_change_taken_as_resolved": "57%"}, "Tauc gap": {"bar": "missed, with an error in a change of 23%, against a bar of 9% and 39% for predicting no change", "least_change_taken_as_resolved": "26%"}, "mean bond length": {"bar": "missed, with an error in a change of 2.7% among films, against a bar of 2% and 22% for predicting no change", "least_change_taken_as_resolved": "4%"}, "mean coordination number": {"bar": "missed, with an error in a change of 13% (15% among films), against a bar of 10% and 69% for predicting no change", "least_change_taken_as_resolved": "17%"}}}, "atoms_in_the_cell": {"Al": 10, "Hf": 10, "O": 63, "Ti": 14}, "density_g_per_cm3": 5.574, "youngs_modulus_gpa": 133.401, "mean_coordination": 5.5, "mean_bond_length_angstrom": 1.959, "formation_energy_ev_per_atom": -3.403, "static_dielectric_constant": 20.346, "refractive_index": 2.11, "tauc_gap_ev": 4.451, "bulk_modulus_gpa": 125.085, "shear_modulus_gpa": 50.445, "electronic_dielectric_constant": 4.275, "hse06_gap_between_levels_at_gamma_ev": 4.52, "failures": [], "structure_from_the_learned_potential": {"cubic_cell_side_angstrom": 10.387, "positions_angstrom": {"Al": [[2.064, 3.172, 8.564], [3.84, 2.294, 5.822], [1.429, 0.808, 6.902], [4.257, 9.619, 5.978], [6.712, 9.727, 8.177], [4.824, 3.123, 8.375], [0.652, 9.4, 4.308], [0.199, 1.521, 10.127], [0.68, 6.886, 5.62], [1.69, 3.973, 5.692]], "Hf": [[0.935, 9.265, 1.28], [2.971, 3.986, 2.959], [0.662, 1.57, 3.319], [2.687, 8.79, 8.492], [7.759, 9.599, 2.742], [6.751, 1.394, 5.528], [5.789, 4.858, 0.975], [3.852, 6.06, 6.936], [9.311, 3.297, 7.731], [4.467, 7.234, 3.073]], "O": [[7.618, 8.329, 1.174], [5.037, 6.388, 5.148], [6.363, 8.186, 8.964], [10.192, 7.464, 1.777], [5.275, 2.393, 6.817], [0.836, 0.544, 5.223], [7.398, 7.981, 4.072], [4.13, 3.761, 1.329], [9.799, 10.204, 10.165], [10.29, 3.895, 6.062], [0.85, 4.49, 8.283], [1.778, 0.483, 0.228], [4.168, 8.838, 4.321], [3.015, 5.955, 3.348], [8.402, 9.494, 7.605], [6.013, 3.359, 9.623], [0.873, 9.641, 7.69], [2.065, 5.685, 5.966], [1.566, 7.876, 4.38], [3.517, 2.158, 9.207], [8.93, 2.465, 9.67], [4.037, 9.09, 9.884], [4.7, 6.669, 0.819], [0.155, 6.996, 7.326], [7.205, 5.961, 10.353], [1.786, 10.179, 2.966], [2.32, 2.196, 2.31], [5.231, 8.882, 2.024], [9.262, 2.347, 4.061], [1.364, 3.042, 10.316], [6.178, 0.186, 3.619], [7.888, 4.875, 4.914], [3.882, 8.102, 6.957], [10.002, 5.444, 10.378], [2.565, 6.688, 8.522], [2.36, 7.918, 1.871], [8.158, 10.361, 4.902], [8.309, 4.955, 8.023], [2.236, 2.489, 6.609], [3.506, 4.248, 7.949], [5.97, 9.985, 6.563], [6.615, 0.645, 9.33], [9.826, 9.885, 2.882], [3.581, 3.722, 4.863], [7.142, 3.449, 1.341], [0.61, 1.812, 8.263], [1.398, 4.972, 1.894], [7.641, 0.999, 1.599], [5.629, 5.656, 7.896], [8.977, 7.474, 9.272], [7.41, 7.133, 6.466], [4.39, 0.892, 1.495], [4.165, 0.877, 4.87], [6.037, 5.858, 2.855], [10.135, 2.058, 1.535], [9.191, 4.287, 2.453], [3.086, 0.043, 7.111], [1.029, 8.192, 9.761], [9.885, 8.411, 5.369], [8.045, 2.147, 6.784], [6.674, 2.618, 3.934], [1.186, 3.462, 4.05], [0.032, 5.937, 4.229]], "Ti": [[1.293, 6.732, 2.794], [7.231, 2.018, 10.294], [5.425, 8.221, 0.239], [8.201, 8.781, 5.784], [0.092, 4.05, 1.064], [8.7, 6.91, 0.558], [4.495, 10.368, 3.134], [7.973, 2.539, 2.698], [9.894, 9.083, 8.754], [7.207, 6.347, 8.254], [0.739, 6.233, 8.815], [3.121, 1.781, 0.628], [9.524, 4.313, 4.365], [6.811, 6.31, 4.738]]}}, "structure_relaxed_by_dft": {"cubic_cell_side_angstrom": 10.36, "positions_angstrom": {"Al": [[2.068, 3.149, 8.532], [3.826, 2.289, 5.816], [1.41, 0.796, 6.884], [4.232, 9.591, 5.962], [6.684, 9.719, 8.157], [4.817, 3.104, 8.354], [0.636, 9.373, 4.293], [0.207, 1.503, 10.106], [0.678, 6.87, 5.61], [1.697, 3.96, 5.669]], "Hf": [[0.953, 9.23, 1.28], [2.968, 3.968, 2.941], [0.66, 1.561, 3.308], [2.661, 8.771, 8.461], [7.714, 9.589, 2.746], [6.741, 1.393, 5.515], [5.754, 4.858, 0.934], [3.851, 6.037, 6.909], [9.301, 3.285, 7.722], [4.447, 7.226, 3.046]], "O": [[7.631, 8.305, 1.184], [5.017, 6.367, 5.131], [6.352, 8.184, 8.951], [10.199, 7.438, 1.769], [5.272, 2.383, 6.795], [0.822, 0.543, 5.208], [7.365, 7.957, 4.055], [4.106, 3.74, 1.293], [9.765, 10.176, 10.137], [10.267, 3.882, 6.043], [0.855, 4.464, 8.256], [1.781, 0.474, 0.22], [4.163, 8.815, 4.303], [3.014, 5.93, 3.361], [8.369, 9.476, 7.58], [6.006, 3.375, 9.593], [0.856, 9.601, 7.654], [2.052, 5.673, 5.956], [1.569, 7.864, 4.375], [3.521, 2.132, 9.172], [8.915, 2.481, 9.669], [4.012, 9.086, 9.86], [4.679, 6.668, 0.803], [0.155, 6.976, 7.317], [7.196, 5.945, 10.315], [1.79, 10.146, 2.955], [2.342, 2.163, 2.319], [5.259, 8.878, 2.025], [9.217, 2.339, 4.045], [1.38, 3.03, 10.287], [6.143, 0.21, 3.628], [7.87, 4.858, 4.901], [3.859, 8.079, 6.932], [9.997, 5.433, 10.344], [2.575, 6.663, 8.512], [2.39, 7.884, 1.871], [8.133, 10.329, 4.874], [8.287, 4.939, 7.997], [2.221, 2.474, 6.598], [3.503, 4.224, 7.919], [5.944, 9.967, 6.544], [6.592, 0.663, 9.309], [9.799, 9.849, 2.873], [3.552, 3.717, 4.864], [7.106, 3.457, 1.346], [0.602, 1.793, 8.249], [1.41, 4.954, 1.874], [7.618, 1.012, 1.609], [5.609, 5.661, 7.902], [8.929, 7.456, 9.25], [7.385, 7.113, 6.449], [4.417, 0.887, 1.471], [4.117, 0.869, 4.859], [6.006, 5.831, 2.83], [10.136, 2.04, 1.522], [9.172, 4.275, 2.438], [3.069, 0.042, 7.104], [1.025, 8.167, 9.735], [9.853, 8.379, 5.354], [8.05, 2.123, 6.772], [6.608, 2.647, 3.942], [1.175, 3.457, 4.025], [0.042, 5.924, 4.211]], "Ti": [[1.31, 6.698, 2.8], [7.211, 2.029, 10.283], [5.401, 8.229, 0.23], [8.173, 8.751, 5.769], [0.093, 4.028, 1.056], [8.682, 6.889, 0.569], [4.46, 10.356, 3.131], [7.904, 2.551, 2.718], [9.853, 9.051, 8.729], [7.204, 6.339, 8.24], [0.762, 6.203, 8.795], [3.135, 1.773, 0.624], [9.506, 4.297, 4.357], [6.783, 6.285, 4.714]]}}, "run_times": ["melt and quench on the learned potential PET-MAD-S 1.6 (with VASP's single points, to correct its pressure), 6 runs (97 to 100 atoms): 5,491 to 8,032 s each on 4 vCPUs (AMD EPYC, Intel Xeon).", "r²SCAN+rVV10 relaxation in VASP, 6 runs (97 to 100 atoms): 359 to 1,849 s each on 16 vCPUs (AMD EPYC, Intel Xeon).", "r²SCAN response to a field in VASP, 4 runs (97 to 100 atoms): 943 to 2,011 s each on 16 vCPUs (AMD EPYC, Intel Xeon).", "r²SCAN+rVV10 force constants in VASP, 4 runs (97 to 100 atoms): 540 to 2,968 s each on 16 vCPUs (AMD EPYC, Intel Xeon).", "r²SCAN+rVV10 elastic constants in VASP, 5 runs (97 to 100 atoms): 1,255 to 1,951 s each on 16 vCPUs (AMD EPYC, Intel Xeon).", "HSE06 levels in VASP, 4 runs (97 to 100 atoms): 185 to 279 s each on 16 vCPUs (AMD EPYC, Intel Xeon).", "r²SCAN optical spectrum in VASP, 4 runs (97 to 100 atoms): 516 to 1,035 s each on 16 vCPUs (AMD EPYC, Intel Xeon).", "r²SCAN+rVV10 elastic constants in VASP, with no result: 1,637 s on 16 vCPUs (AMD EPYC)."]}